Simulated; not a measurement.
{"formula": "AgZn2F6", "space_group": "C2/m", "property": "orbital make-up of the electronic states", "method": {"name": "r²SCAN, with Löwdin's projections of the states", "program": "our DFT code", "known_error": "In our tests on 61 crystals, our DFT code and VASP agreed within 0.05 eV on a centre and 1 point on a share nine times in ten, but another choice of orbitals often changes a share by 10 to 60% of itself, and typically moves a centre by 0.1 eV, or by 0.3 for an early metal's d and 0.7 for a metal's p."}, "notes": ["Our DFT code projects the states on free atoms' orbitals, made orthogonal by Löwdin's method, and our own script averages over energy, so counts and shares are approximate.", "A shell's centre is the mean energy of the middle 80% of its filled states, over all its element's atoms, and its marks are the means around their 10% and 90% points. Its count includes its share of the bonds, so a formally empty shell has one too.", "What a shell has below the lowest energy that is counted, as in the 2s bands of N, O and F, is left out, so its count can be short.", "In our tests against measurement (in arXiv:1505.05245 and arXiv:2007.11150), r²SCAN put the d states of Zn and Cd 1.6 to 3.2 eV too high.", "Energies are from the valence-band top, and states are counted down to −12 eV, or −17 for Zn 3d. A shell may have gaps between its marks, so its centre is a mean and needn't be a level. Weight in a distant band can pull a mark far out, and the centre too.", "The shares of the highest filled and the lowest empty state are means over any states that are degenerate with them. Those within 0.3 eV can differ, since a flatter band nearby can outweigh that state.", "The rest of the states lies in shells that aren't named, such as most elements' outer s, or in no orbital, as between the atoms. Most metals' empty p shells aren't projected on, so their neighbours' counts and shares take in part of that weight.", "The remaining notes are on the crystal's structure and ground state.", "r²SCAN can choose the wrong magnetic order, or give one to a crystal that really has none."], "caution": "The crystal's structure or ground state is in some doubt; see the notes after the results.", "structure": {"cell": {"a": 5.216, "b": 9.223, "c": 4.712, "beta": 93.6}, "sites": [["Ag", "2a", 0, 0, 0], ["Zn", "4h", 0, 0.3301, 0.5], ["F", "4i", 0.3361, 0, 0.2677], ["F", "8j", 0.1916, 0.1751, 0.7278]], "relaxed_in": "r²SCAN", "starting_structure": "a calculated one from the Alexandria database"}, "values": {"filled_shells": {"Ag 4d": {"electrons_per_atom": 9.3, "centre_eV": -2.43, "lower_mark_eV": -4.9, "upper_mark_eV": -0.7}, "Zn 3d": {"electrons_per_atom": 9.9, "centre_eV": -3.76, "lower_mark_eV": -5.4, "upper_mark_eV": -1.6}, "F 2p": {"electrons_per_atom": 5.7, "centre_eV": -3.49, "lower_mark_eV": -5.6, "upper_mark_eV": -1.3}}, "shares_within_0.3_eV_of_the_valence_band_top_percent": {"Ag 4d": 48, "F 2p": 42, "Zn 3d": 8, "the rest": 2}, "shares_within_0.3_eV_of_the_conduction_band_bottom_percent": {"Ag 4d": 60, "F 2p": 34, "Zn 3d": 3, "the rest": 3}, "shares_of_the_highest_filled_state_percent": {"Ag 4d": 46, "F 2p": 45, "Zn 3d": 7, "the rest": 1}, "shares_of_the_lowest_empty_state_percent": {"Ag 4d": 60, "F 2p": 31, "Zn 3d": 3, "the rest": 5}}, "ground_state": {"method": "r²SCAN", "program": "our DFT code", "energy_above_hull_meV_per_atom": 44, "magnetic_order": "antiferromagnetic"}, "notes_on_the_results": {"notes": ["The remaining notes are on the crystal's structure and ground state.", "The crystal's relaxation began in space group P-31m with 9 atoms in the primitive cell, and didn't keep that symmetry.", "Against the structure on which the magnetic orders were first compared, the lowest one's relaxation strains the crystal by up to 3.6% and shifts atoms by up to 0.08 Å.", "Without a U, the gap in r²SCAN of a compound with moments on an open d shell can be several times too narrow."]}, "run_times": {"this_property": ["Our DFT code, r²SCAN single point with density of states (18 atoms, 150 k-points, 972-point k-mesh for the density of states, spin-polarised): 48 s on 16 vCPUs (AMD EPYC)."]}}